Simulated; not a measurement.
{"step": "CFCO* → CF* + CO*", "face": "Ru(0001)", "about": "Part of a network of reactions for the thermal atomic layer deposition of Ru on itself. The slab was cut from the crystal at rev-vdW-DF2's lattice (a = 2.711, c = 4.276 Å), and is 6.4 Å thick, with its lowest 50% of atoms held. In rev-vdW-DF2's tests of this slab with Cl, CO and an adatom, a finer k-mesh than the energies' moved an energy of adsorption by up to 0.01 eV (0.5%), a wider cell (where the site was the same) by 0.01 eV (0.6%), and more held layers by 0.07 eV (3.3%), where the percentages are of those energies' mean size.", "method": "Plane-wave PAW DFT in our DFT code. rev-vdW-DF2 made the structures and vibrations, from starts that learned potentials proposed, and r²SCAN+rVV10, optB88-vdW and RPBE are single points on those structures. optB88-vdW is close kin to rev-vdW-DF2, so their agreement shows little, and RPBE has no dispersion, so it binds large fragments too weakly. A star marks what is adsorbed. Each fragment is alone in its cell on a clean face, where a film that grows is crowded and rough. Energies are electronic, with no zero-point energy unless they say so. The slab is Ru64, with its lowest 32 atoms held, in a cell of 1.02 nm² by 22.5 Å, with a dipole correction. Its k-mesh is 2×2 shifted for structures and 3×3 shifted for energies, which are extrapolated from a Gaussian smearing of 0.2 eV. Each energy had a search for lower electronic states. rev-vdW-DF2's also tested for a magnet, and the other methods have spin only where it found one. Wavenumbers are with the slab held still, so by the reduced mass the stretch of a bond to one of its atoms is too low, by up to about half where that atom is much the lighter. Reactants and products are each at their lowest found, and apart, from runs that aren't among those timed here. Atoms count as bonded within 1.22 times the sum of their covalent radii plus 0.1 Å, and hollows of different stacking aren't told apart.", "search": "The learned potential PET-MAD began 18 scans and 40 guesses with the bonds half made, and refined the lowest, which it also tried at 24 other places. Another learned potential climbed from 32 copies of the lowest tops. DFT tried 4 of the lowest paths, and a lower one may exist. Moves between sites and conformers are taken to be faster than the step. One calculator jumped between all these structures, which is the likely cause of any warning on its trajectory's energy.", "known_errors": ["Against 15 barriers of small molecules on Ru, Rh, Ir and NiAl, derived from measurements (three are those of functionals that match molecular beams, one of them RPBE), the mean absolute error was 0.41 eV (46% of the mean size) in rev-vdW-DF2, 0.50 (55%) in r²SCAN+rVV10, 0.35 (39%) in optB88-vdW and 0.16 (18%) in RPBE. On average rev-vdW-DF2 put the 7 from the gas 0.56 eV (77%) too low, the 5 splittings on the surface 0.29 eV (31%) too low and the 3 recombinations 0.28 eV (22%) too high. In rev-vdW-DF2, 29 differences between them of over 0.2 eV (0.87 on average) were 58% off, and 86% had the right sign. So rev-vdW-DF2 missed our pass mark (0.2 eV and 25%, with differences under 50% off and 85% right in sign). RPBE met it. Trends between faces are barely tested. No measured case had a halogen, a precursor or a large ligand, or was on Mo or a silicide.", "A random 162 steps were searched again on PET-MAD alone, about three times as hard and from another seed. In rev-vdW-DF2 its top was over 0.1 eV lower (about 14% of a typical barrier) in 24, and that much higher in 11. Only 10 of the lower ones were converged saddles that lead to the products, and those were at most 0.5 eV lower.", "As a test of the program alone, VASP made r²SCAN+rVV10 single points on the same structures for 1099 steps of smaller fragments without spin. Its barriers differed from our DFT code's by a mean 0.004 eV (0.6% of their mean size), and by at most 0.03."], "outcome": "The top is a saddle that was converged on DFT's forces, with a negative curvature along its mode. DFT relaxations from its two sides gave the structures before and after it. Those could stop at 0.05 eV/Å, so either may be a shelf and no true minimum.", "top_above_the_reactants_eV": {"rev-vdW-DF2": 0.25, "r²SCAN+rVV10": 0.3, "optB88-vdW": 0.25, "RPBE": 0.18, "range": "0.12 eV, 49% of their mean size (0.05 eV without RPBE)"}, "reaction_energy_eV": {"rev-vdW-DF2": -1.3, "r²SCAN+rVV10": -1.35, "optB88-vdW": -1.4, "RPBE": -1.54, "range": "0.24 eV, 17% of their mean size (0.10 eV without RPBE)", "signs": "agree"}, "rates": {"about": "By transition-state theory, at kT/h over the highest in free energy of the top and the two sides, with no tunnelling, diffusion or count of equivalent paths. Where two fragments meet, a constant is per site, and is to be multiplied by both coverages. The adsorbate's atoms vibrate harmonically on a rigid slab, with imaginary modes and those under 50 cm⁻¹ raised to that, which understates the entropy of what is loosely bound.", "°C": [200, 300, 400], "forward": {"rev-vdW-DF2_zero_point_change_to_the_top_eV": -0.05, "rev-vdW-DF2_prefactor_over_the_top_at_300_°C_per_s": "1.1e+13", "log10_rate_constant_per_s": {"rev-vdW-DF2": [10.7, 11.2, 11.5], "r²SCAN+rVV10": [10.3, 10.8, 11.2], "optB88-vdW": [10.8, 11.3, 11.6], "RPBE": [11.5, 11.8, 12.0], "range": [1.2, 1.0, 0.8], "range_without_RPBE": [0.5, 0.5, 0.4]}}, "backward": {"rev-vdW-DF2_zero_point_change_to_the_top_eV": -0.05, "rev-vdW-DF2_prefactor_over_the_top_at_300_°C_per_s": "1.7e+12", "log10_rate_constant_per_s": {"rev-vdW-DF2": [-3.9, -1.0, 1.0], "r²SCAN+rVV10": [-4.9, -1.9, 0.3], "optB88-vdW": [-4.8, -1.8, 0.3], "RPBE": [-5.6, -2.5, -0.3], "range": [1.7, 1.5, 1.3], "range_without_RPBE": [1.0, 0.9, 0.7]}}}, "in_rev-vdW-DF2": {"apart": {"CFCO*": "O to 1 Ru; C to 3 Ru (×2)", "CF*": "C to 3 Ru", "CO*": "C to 1 Ru"}, "along_the_path": {"before": {"eV_against_the_top_on_the_structures_mesh": -0.09, "parting_C2–C3_Å": 1.47, "bonded": "O to 1 Ru; C to 3 Ru (×2)"}, "top": {"eV_against_the_top_on_the_structures_mesh": 0.0, "parting_C2–C3_Å": 1.64, "bonded": "C to 3 Ru (×2)"}, "after": {"eV_against_the_top_on_the_structures_mesh": -1.49, "parting_C2–C3_Å": 3.42, "bonded": "C to 1 Ru; C to 3 Ru"}}, "at_the_top": {"bonds_to_the_slab_Å": {"C2–Ru(s)": [2.14, 2.16, 2.21], "C3–Ru(s)": [2.07, 2.12, 2.13]}, "own_bonds_Å": {"O1–C2": 1.22, "C2–C3": 1.64, "C3–F4": 1.36}, "bader_charge_e": -0.86, "bader_charges_e": {"O1": -1.01, "C2": 0.59, "C3": 0.17, "F4": -0.6}, "work_function_eV": {"clean": 5.3, "with_it": 5.75}, "d_band_centre_of_the_bonded_atoms_when_clean_eV": -1.46, "largest_move_of_a_slab_atom_Å": 0.13, "wavenumbers_cm-1": "164i 92 130 158 238 261 284 390 461 621 1019 1546", "structure_Å": "O1 0.00 0.00 2.59; C2 -0.02 0.62 1.54; C3 0.04 2.26 1.43; F4 0.04 2.71 2.72; Ru(s) 0.02 -0.93 0.06; Ru(s) -1.41 1.43 0.10; Ru(s) 1.46 1.43 0.10; Ru(s) 0.02 3.81 0.06"}}, "run_times": ["a search for a fragment's poses with the learned potential PET-MAD (68 atoms): 394 s on 16 vCPUs (AMD EPYC).", "a search for a step's saddles with the learned potential PET-MAD (68 atoms): 899 s on 16 vCPUs (Intel Xeon).", "rev-vdW-DF2 search for a saddle and its ends in our DFT code, with the learned potential PET-MAD choosing the steps, 2 runs (68 atoms): 920 to 1,171 s each on 16 vCPUs (AMD EPYC, Intel Xeon).", "rev-vdW-DF2 relaxation of a slab in our DFT code (64 atoms): 29 s on 16 vCPUs (AMD EPYC).", "rev-vdW-DF2 single point on a slab in our DFT code, with a search for lower electronic states, 3 runs (64 to 68 atoms): 16 to 310 s each on 16 vCPUs (AMD EPYC).", "r²SCAN+rVV10 single point on a slab in our DFT code, with a search for lower electronic states, 2 runs (64 to 68 atoms): 125 to 130 s each on 16 vCPUs (AMD EPYC).", "optB88-vdW single point on a slab in our DFT code, with a search for lower electronic states, 2 runs (64 to 68 atoms): 32 to 47 s each on 16 vCPUs (AMD EPYC).", "RPBE single point on a slab in our DFT code, with a search for lower electronic states, 2 runs (64 to 68 atoms): 24 to 41 s each on 16 vCPUs (AMD EPYC).", "searches for saddles and their ends with a learned potential, and not DFT (68 atoms): 6 s on one shared H100.", "rev-vdW-DF2 force constants of an adsorbate by finite differences in our DFT code (68 atoms): 1,050 s on 16 vCPUs (Intel Xeon)."]}